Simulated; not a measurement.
{"property": "capture of carriers at a defect's level", "host": "α-Al₂O₃", "formula": "Al2O3", "space_group": "R-3c", "defect": "Ge on a site of Al next to Si on a site of Al", "symbol": "Ge_Al–Si_Al", "level": "(+1/0)", "series": ["Capture at the levels of Ge_Al–Si_Al in α-Al₂O₃", "Capture at the (+1/0) level of Ge_Al in α-Al₂O₃, alone and with a neighbouring defect", "Capture at the (+1/0) level of Si_Al in α-Al₂O₃, alone and with a neighbouring defect"], "method": "Every value is calculated by DFT, and not measured, in our plane-wave PAW DFT code. Each is under its method's name: the screened hybrid HSE06; DD-r²SCAN, which is r²SCAN with a share of 1/ε∞ = 0.322 of unscreened exact exchange; the middle-range hybrid HISS; or plain r²SCAN, whose gap is too narrow. The cell has 190 sites, on r²SCAN's lattice, with one mean-value k-point and smooth cutoffs centred on 510 eV (HSE06 and HISS) and 540 eV (DD-r²SCAN and r²SCAN). Each charge's start came from a search of many sites, shapes and spins in r²SCAN and HSE06, on an earlier build. HSE06 relaxed those starts. To find two states that a downhill path joins, one charge's structure is then given the other charge and relaxed. Each method relaxed both states at those spins, and followed each along the line through the minima, with closed shells kept unpolarised. Lower electronic states were searched for at both minima's structures, and not at the other points. The points take a looser SCF tolerance than the default, which moved a test's energy by under 0.2 meV. Where the carrier leaves its orbital on the defect, the difference of the two curves is extended as a straight line. Levels have Kumagai and Oba's correction (Phys. Rev. B 89, 195205), and count from that method's own band edges. The ions beyond the cell are added, as a second vibration that a point charge displaces, to the relaxation energies, Huang–Rhys factors, light, barriers and cross-sections. Cross-sections follow Alkauskas, Yan and Van de Walle (Phys. Rev. B 90, 075202), on each method's anharmonic curves. All take HSE06's electron–phonon coupling with the bands within 26 meV of the edge, uncorrected for the cell's charge, and a point charge's Sommerfeld factor at HSE06's harmonic mean mass. That analysis is by our own code. There is no spin–orbit coupling, dispersion term, vibrational entropy or narrowing of the gap by vibrations.", "lab_check": {"result": "This kind missed most of the marks that were set before it was compared with measurements. Only its levels passed. The figures are HSE06's, mostly for Si, Ge and GaN, and no gate oxide or silicon nitride was checked.", "levels": "Passed in HSE06 and DD-r²SCAN, and missed in the other two. 55 of 57 were found, and missed by 0.13 eV on average (10% of the gap), and by up to 0.67. DD-r²SCAN's missed by 0.13, HISS's by 0.18 and r²SCAN's by 0.28. Differences within a host missed by 0.14 eV, which is 90% of their mean size, though those over 0.2 eV had the right sign in 93% of pairs. The only three in oxides (Ga₂O₃ and ZnO) were all about 0.4 eV too shallow (34 to 71% of their depth). HSE06's gaps of GaN and AlN are 8% too narrow, and the other hybrids' 5 to 16% too wide. Oxides' gaps may be further off.", "relaxation_energies": "Missed. 20 were too large by 0.17 eV on average (53% of the measured mean), as an offset and not a factor, and the other hybrids' were larger still. In GaN about 0.07 eV of that comes from how the measured ones are defined. Changes within a host were good to 28%, and those over 0.1 eV had the right sign in 96% of pairs. Ten phonon energies were 37% too low, largely as they leave out the ions beyond the cell.", "light": "Missed. All 16 energies were too low, by 0.45 eV on average (17%; DD-r²SCAN's missed by 12% and HISS's by 11%) and by up to 1.3 in ZnO, though changes over 0.2 eV within a host all had the right sign. Ten widths in GaN were within 11% on average, but their order was unreliable.", "cross_sections": "Missed badly. 30 of 44 got a value. The 16 that release under three times their relaxation energy were off by a median factor of 10, and by up to 10⁵. The other 14 were off by a median factor of about 6,000, and by up to 10¹⁰ or more, nearly all too low, as were all 7 at attractive centres.", "barriers": "Missed. The cross-sections' own had a value for only 11, which missed by 0.02 eV on average, or as much as their size. Of the 16 classical barriers on the curves, 8 were under 0.1 eV, and the rest were 0.12 to 2.3 eV. So a high barrier or a small cross-section here doesn't show that the real capture is slow."}, "known_error": "A random sample, of 69 levels of 25 defects, was repeated in HSE06 in a cell about twice as large, at one k-point. In gaps over 2 eV the levels moved by 0.3% of the gap on average, the relaxation energies by 1.5% of their mean and the barriers by 5% of theirs. In narrower gaps those were 1.3%, 7% and 27%, the last mostly in a few cases. Cross-sections typically moved under twofold, but at worst by over 10⁵ (in Ge). By the later, fuller set of those repeats, about one in nine distances between the minima, and one in seven Huang–Rhys factors, moved by 10% or more. Searching 26 crossings in all coordinates changed their barriers by about 20% of their mean, and lowered 5 by over 0.1 eV. In a small cell, VASP's HSE06 repeated 172 sums of the two relaxation energies to 0.3% of their mean in the wider gaps, and to 0.5% in the narrower. In one more it ended in another electronic state, and was 55% higher. A barrier that rests on an extended curve is rough. Searching 61 defects again, with three times the random moves, found a lower state at 7 of their 183 stable charges (4%).", "definitions": "Q is the mass-weighted distance along the straight line from the higher charge's minimum (x = 0) to the lower's (x = 1). A charge's relaxation energy is its energy at the other's structure above its own minimum. Its phonon energy is from the cell's curvature along Q about that minimum, and its Huang–Rhys factor counts the phonons in its relaxation. A barrier on the curves is the least classical energy at which the two states meet, with the carrier at its band's edge. Tunnelling or a crossing off the line can make a real activation energy far lower, and a repulsive centre's field adds to it. Marcus's is (released − λ)²/4λ, for the mean relaxation energy λ, where the two are within twofold. A capture is inverted if it releases more than the final charge's relaxation energy. Light's energies are vertical ones, between the level and that band's edge. They're given where they lie in the gap and both charges keep the carrier on the defect, and don't show that it glows. A width is at half height, for a Gaussian. It takes one vibration along the line for all those in the cell, and so is narrower than they would give wherever soft and stiff ones both take part. A cross-section is for direct capture by many phonons alone, into one final structure, and is the coefficient over √(3kT/m), with the density-of-states mass. It leaves out capture through excited or hydrogen-like states, other vibrations, Auger capture and light, so a real one can be far larger. The carrier is taken to be in its band, though many oxides trap holes by themselves. A host's atom between the sites, with an empty site beside it, has sometimes just swung aside by about 1 Å, with its bonds whole. A small v is a vacancy.", "notes_with_values_in_HSE06_unless_they_name_another_method": ["Some of these results are doubtful; see the notes after them."], "band_gap_eV": {"HSE06": 8.11, "DD-r²SCAN": 10.15, "HISS": 9.45, "r²SCAN": 7.15}, "level_above_valence_band_eV": {"HSE06": 4.87, "DD-r²SCAN": 6.07, "HISS": 5.54, "r²SCAN": 4.12}, "distance_between_the_minima_u½Å": {"HSE06": 2.03, "DD-r²SCAN": 2.14, "HISS": 2.1, "r²SCAN": 2.0}, "longest_move_of_an_atom_Å": {"HSE06": 0.2, "DD-r²SCAN": 0.24, "HISS": 0.23, "r²SCAN": 0.19}, "part_of_each_relaxation_energy_from_ions_beyond_the_cell_eV": 0.39, "states": [{"charge": 1, "net_spin_μB": 1, "structure_in_HSE06": "One Ge lies on a 6-fold site of Al, with 6 O at 1.87 to 2.32 Å. One Si lies on a 6-fold site of Al, with 6 O at 1.72 to 1.88 Å. Those two atoms are 3.69 Å apart.", "relaxation_energy_eV": {"HSE06": 1.64, "DD-r²SCAN": 1.8, "HISS": 1.8, "r²SCAN": 1.57}, "phonon_energy_meV": {"HSE06": 52, "DD-r²SCAN": 52, "HISS": 53, "r²SCAN": 51}, "Huang_Rhys_factor": {"HSE06": 28.0, "DD-r²SCAN": 30.0, "HISS": 30.0, "r²SCAN": 27.0}}, {"charge": 0, "net_spin_μB": 0, "structure_in_HSE06": "One Ge lies on a 6-fold site of Al, with 6 O at 2.00 to 2.43 Å. One Si lies on a 6-fold site of Al, with 6 O at 1.71 to 1.89 Å. Those two atoms are 3.77 Å apart.", "relaxation_energy_eV": {"HSE06": 1.75, "DD-r²SCAN": 1.94, "HISS": 1.96, "r²SCAN": 1.69}, "phonon_energy_meV": {"HSE06": 53, "DD-r²SCAN": 54, "HISS": 55, "r²SCAN": 52}, "Huang_Rhys_factor": {"HSE06": 30.0, "DD-r²SCAN": 32.0, "HISS": 32.0, "r²SCAN": 28.0}}], "electron_capture": {"reaction": "Ge_Al–Si_Al(+1) + e⁻ → Ge_Al–Si_Al(0)", "centre": "attractive", "energy_released_eV": {"HSE06": 3.25, "DD-r²SCAN": 4.08, "HISS": 3.9, "r²SCAN": 3.03}, "barrier_rests_on_an_extended_curve_in": "HSE06 and r²SCAN", "Marcus's_barrier_eV": {"HSE06": 0.35, "DD-r²SCAN": 0.66, "HISS": 0.54, "r²SCAN": 0.3}, "emitted_light_eV": {"HSE06": 1.49, "DD-r²SCAN": 2.14, "HISS": 1.94, "r²SCAN": 1.34}, "its_width_at_0_K_eV": {"HSE06": 0.79, "DD-r²SCAN": 0.81, "HISS": 0.83, "r²SCAN": 0.77}, "absorbed_light_that_frees_the_carrier_eV": {"HSE06": 4.89, "DD-r²SCAN": 5.88, "HISS": 5.7, "r²SCAN": 4.6}, "doubts_on_the_cross_section": "An attractive centre often captures much faster through its hydrogen-like states.", "direct_multiphonon_cross_section_at_300_K_cm²": {"HSE06": 4.1e-16, "DD-r²SCAN": 9e-19, "HISS": 1.4e-17, "r²SCAN": 1.1e-15}, "its_range_among_the_hybrids_in_decades": 2.7, "in_HSE06": {"coupling_eV_per_u½Å": 0.1, "coupling_taken_at": "Ge_Al–Si_Al(0)", "Sommerfeld_factor_at_300_K": 10.0, "coefficient_at_300_K_cm³_per_s": 7.7e-09, "cross_section_cm²": {"150 K": 3.8e-16, "450 K": 7.2e-16}, "its_activation_energy_near_300_K_eV": 0.02}}, "hole_capture": {"reaction": "Ge_Al–Si_Al(0) + h⁺ → Ge_Al–Si_Al(+1)", "centre": "neutral", "energy_released_eV": {"HSE06": 4.87, "DD-r²SCAN": 6.07, "HISS": 5.54, "r²SCAN": 4.12}, "barrier_on_the_curves_eV": {"DD-r²SCAN": "over 2.5", "HISS": "over 2.5"}, "Marcus's_barrier_eV": {"HSE06": 1.48, "DD-r²SCAN": 2.36, "HISS": 1.78, "r²SCAN": 0.95}, "emitted_light_eV": {"HSE06": 3.23, "DD-r²SCAN": 4.27, "HISS": 3.74, "r²SCAN": 2.55}, "its_width_at_0_K_eV": {"HSE06": 0.74, "DD-r²SCAN": 0.77, "HISS": 0.77, "r²SCAN": 0.72}, "absorbed_light_that_frees_the_carrier_eV": {"HSE06": 6.62, "DD-r²SCAN": 8.01, "HISS": 7.5, "r²SCAN": 5.81}, "direct_multiphonon_cross_section_at_300_K_cm²": {"HSE06": "under 1e-24", "DD-r²SCAN": "under 1e-24", "HISS": "under 1e-24", "r²SCAN": 2.4e-23}, "in_HSE06": {"coupling_eV_per_u½Å": 0.05, "coupling_taken_at": "Ge_Al–Si_Al(+1)", "Sommerfeld_factor_at_300_K": 1.0}}, "agreement_between_methods": {"the_level_lies": {"in the gap's upper half": "HSE06, DD-r²SCAN, HISS and r²SCAN"}, "the_lower_barrier_on_the_curves_is": {"the electron's": "HSE06, DD-r²SCAN, HISS and r²SCAN"}, "the_electron's_capture_is": {"inverted": "HSE06, DD-r²SCAN, HISS and r²SCAN"}, "the_hole's_capture_is": {"inverted": "HSE06, DD-r²SCAN, HISS and r²SCAN"}, "range_of_λ_among_the_hybrids_as_percent_of_its_mean": 10}, "atoms_in_HSE06": {"orbital_that_takes_the_carrier": "By Löwdin's projections at x = 0.5 and one k-point, which can make like atoms differ, it has 44% on Ge1 (mostly s), 12% on O9 (mostly p), 11% on O8 (mostly p), 9% on O5 (mostly p), 6% on O10 (mostly p) and 5% on O11 (mostly p), and 1% on the half of the atoms that is furthest from the defect.", "bonds_and_near_distances_that_change_most_Å_from_+1_to_0": ["O11–Ge1 2.139 → 2.298", "O10–Ge1 2.139 → 2.289", "O8–Ge1 1.936 → 2.073", "O9–Ge1 1.947 → 2.084", "O5–Ge1 1.871 → 1.999", "O1–Ge1 2.321 → 2.431"], "columns": "atom | place at x = 0, in Å from the defect's middle | move to x = 1, in Å | moments at x = 0 and 1, in μB | Bader charges likewise", "nearest_atoms": ["Ge1 | 1.22 -0.69 1.20 | -0.01 0.00 0.14 | 0.36 0.00 | 1.95 1.42", "Si1 | -1.22 0.69 -1.20 | 0.01 0.00 0.00 | 0.01 0.00 | 3.30 3.30", "O1 | -0.43 -0.64 -0.43 | -0.01 0.00 -0.01 | 0.06 0.00 | -1.66 -1.68", "O2 | -2.76 0.61 -0.34 | 0.00 0.00 0.00 | 0.00 0.00 | -1.71 -1.71", "O3 | -0.51 2.07 -0.34 | -0.01 0.01 -0.02 | 0.00 0.00 | -1.71 -1.71", "O4 | -1.91 1.91 -2.40 | 0.00 0.00 -0.01 | 0.00 0.00 | -1.71 -1.71", "O5 | 2.94 -0.80 1.92 | 0.18 -0.01 0.00 | 0.08 0.00 | -1.58 -1.65", "O6 | 0.20 0.69 -2.42 | -0.01 0.00 -0.01 | 0.00 0.00 | -1.71 -1.71", "O7 | -1.93 -0.53 -2.44 | -0.01 0.00 -0.01 | 0.00 0.00 | -1.71 -1.71", "O8 | 0.40 0.91 1.93 | -0.09 0.17 0.00 | 0.11 0.00 | -1.59 -1.66", "O9 | 0.19 -2.18 1.92 | -0.11 -0.16 0.01 | 0.12 0.00 | -1.59 -1.66", "O10 | 1.95 -1.98 -0.34 | 0.03 -0.02 -0.04 | 0.08 0.00 | -1.64 -1.67", "O11 | 1.91 0.63 -0.34 | 0.01 0.03 -0.04 | 0.07 0.00 | -1.64 -1.67"]}, "curves_in_HSE06": {"columns": "x | Q in u½Å | the cell's energy in eV above its own minimum, of Ge_Al–Si_Al(+1) | of Ge_Al–Si_Al(0). Brackets mark a point that the curve leaves out, as one charge's electrons are changing their state there or before it, and a dash one that wasn't obtained.", "points": ["-1.39 | -2.82 | 2.560 | –", "-1.02 | -2.06 | 1.397 | (4.623)", "-0.67 | -1.36 | 0.604 | (3.479)", "-0.33 | -0.67 | 0.144 | 2.340", "0.00 | 0.00 | 0.000 | 1.360", "0.25 | 0.51 | 0.081 | 0.771", "0.50 | 1.01 | 0.321 | 0.343", "0.75 | 1.52 | 0.712 | 0.086", "1.00 | 2.03 | 1.246 | 0.000", "1.32 | 2.68 | 2.120 | 0.137", "1.67 | 3.39 | 3.300 | 0.593", "2.04 | 4.13 | 4.743 | 1.389", "2.44 | 4.94 | 6.498 | 2.584"]}, "host_crystal": {"primitive_cell_Å": ["-4.7596 0.0000 0.0000", "2.3798 -4.1219 0.0000", "-2.3798 1.3740 4.3321"], "supercell_matrix": [[-2, -3, -1], [0, 2, -1], [3, 0, -1]], "nearest_image_Å": 12.7, "means_over_directions_in_r²SCAN": {"optical_permittivity": 3.1, "static_permittivity": 10.1, "mean_longitudinal_optical_phonon_meV": 108}, "masses_of_one_band_and_valley_in_HSE06": {"electron": {"density_of_states": 0.38, "harmonic_mean": 0.38}, "hole": {"density_of_states": 2.1, "harmonic_mean": 0.9}}}, "notes_on_the_results": {"notes_with_values_in_HSE06_unless_they_name_another_method": ["Ge_Al–Si_Al(+1) is never the lowest charge (a negative U), by at least 0.30 eV: +2 and 0 are equal at 5.12 eV from the valence band's edge.", "This Ge_Al–Si_Al(0) lies 0.04 eV above the lowest that was found at that charge. The level between the two charges' lowest states is at 4.83 eV from the valence band's edge.", "When the lowest Ge_Al–Si_Al(0) was given a hole, it relaxed to a state 0.09 eV above the lowest Ge_Al–Si_Al(+1)."]}, "run_times": ["HSE06 relaxation and search for lower electronic states in our DFT code, 4 runs (190 atoms): 20 to 24 s each on one H100.", "HSE06 in our DFT code: both charges' relaxations, the points of both curves, and the searches for lower electronic states (190 atoms): 153 s on one H100.", "HSE06 relaxation of the perfect supercell, and band edges in the primitive cell, in our DFT code (190 atoms): 22 s on one H200.", "HSE06 electron–phonon couplings with the band edges in our DFT code (190 atoms): 106 s on one H100.", "DD-r²SCAN in our DFT code: both charges' relaxations, the points of both curves, and the searches for lower electronic states (190 atoms): 200 s on one H100.", "DD-r²SCAN relaxation of the perfect supercell, and band edges in the primitive cell, in our DFT code (190 atoms): 14 s on one H200.", "HISS in our DFT code: both charges' relaxations, the points of both curves, and the searches for lower electronic states (190 atoms): 206 s on one H100.", "HISS relaxation of the perfect supercell, and band edges in the primitive cell, in our DFT code (190 atoms): 28 s on one H200.", "r²SCAN in our DFT code: both charges' relaxations, the points of both curves, and the searches for lower electronic states (190 atoms): 518 s on 32 vCPUs (Intel Xeon 6975P-C).", "r²SCAN relaxation of the perfect supercell, and band edges in the primitive cell, in our DFT code (190 atoms): 12 s on 32 vCPUs (AMD EPYC)."]}